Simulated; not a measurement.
{"formula": "BiOs2O6", "space_group": "C2/c", "property": "Mössbauer parameters", "of": {"nucleus": "189Os"}, "method": {"name": "r²SCAN", "program": "dft", "known_error": "These runs use the DFT code's usual PAW data, as the ground state did."}, "notes": ["The parameters are for atoms at rest. Velocities are for the γ ray of 36.2 keV. The coupling is eQVzz, for the ground level's tabulated quadrupole moment Q of +860 mb (Stone, IAEA, INDC(NDS)-0833, 2021).", "The hyperfine field rests on the calculated magnetic order, leaves out its orbital and dipolar parts, which can be as large, and isn't given as a value. It has hardly been tested at this nucleus, and may be several times off.", "The isomer shift is against a source of ¹⁸⁹Ir, from the density at the nucleus by a straight line that is fitted to the measured shifts of 5 sites. So few sites, none of them in an alloy, make the known error itself unsure, and three of them are complex ions, which we calculated in salts of our own choice. We haven't compared this nucleus's calculated couplings with measured ones.", "Spin–orbit coupling is left out, which can move the gradients at and beside Bi and Os. In our tests it moved some heavy elements' by next to nothing, and Bi's in Bi₂Se₃ by over half.", "The gradients are those of the magnetic state, whose order, uneven filling of the orbitals or slight distortion can give a site a gradient or an asymmetry that the structure's symmetry forbids.", "The gradient at Os depends on how its open d shell is filled, which spin–orbit coupling, left out here, can change. In our tests on four salts of Fe with nearly degenerate d orbitals, the splittings were mostly 1.6 to 3 times too large.", "The remaining notes are on the crystal's structure and ground state.", "Without a U, r²SCAN can turn an insulating oxide or halide with moments into a metal.", "The magnetic orders were compared without spin–orbit coupling, which is strong on Os, and can change which is lowest.", "r²SCAN can give a metal moments that are too large, or that the real one lacks, and can choose the wrong order."], "caution": "The crystal's structure or ground state is in some doubt; see the notes after the results.", "values": {"sites": {"Os": {"isomer_shift_mm_per_s": 0.38, "quadrupole_coupling_mm_per_s": 12.13, "Vzz_1e21_V_per_m2": 17.0, "asymmetry": 0.76, "Vzz_axis": "at 27° to its shortest bond (to O)", "contact_hyperfine_field_T": null}}}, "structure": {"cell": {"a": 16.061, "b": 4.876, "c": 5.489, "beta": 92.35}, "sites": [["Bi", "4e", 0, 0.2342, 0.25], ["Os", "8f", 0.1796, 0.2648, 0.8844], ["O", "8f", 0.0697, 0.0987, 0.9144], ["O", "8f", 0.1351, 0.4657, 0.6058], ["O", "8f", 0.2159, 0.0273, 0.168]], "relaxed_in": "r²SCAN", "starting_structure": "a calculated one from the Open Quantum Materials Database"}, "ground_state": {"method": "r²SCAN", "program": "dft", "energy_above_hull_meV_per_atom": 0, "magnetic_order": "antiferromagnetic", "kind_of_order_is_decided_in_this_method": false}, "notes_on_the_results": {"notes": ["At Os the calculation gives a contact hyperfine field of size 26.9 T.", "By Löwdin's projections in the DFT code, Os's d orbitals hold 5.94 electrons, and dxy + dx²−y² − (dxz + dyz)/2 − dz² is +0.29, with z along the axis of Vzz. These counts move charge from anions to cations, so they compare only between sites with like neighbours, and to about 0.03 electron. A positive imbalance makes Vzz more positive, but uneven p orbitals, which aren't counted, often outweigh it.", "The remaining notes are on the crystal's structure and ground state.", "The magnetic order is undecided, since the lowest states are too close to rank with confidence.", "Spin–orbit coupling takes the ground state's density of states at the Fermi level from 0.31 to 0.43 per eV per atom.", "Spin–orbit coupling takes the ground state's largest spin moment from 0.32 to 0.04 μB."]}, "run_times": {"this_property": ["r²SCAN single point with electric field gradients (18 atoms, 864 k-points, spin-polarised): 1.9 min on 16 vCPUs (Intel Xeon).", "r²SCAN single point with electric field gradients on a coarser k-mesh as a check (18 atoms, 400 k-points, spin-polarised): 2.4 min on 16 vCPUs (Intel Xeon).", "r²SCAN single point (18 atoms, 400 k-points, spin-polarised): 2.0 min on 16 vCPUs (AMD EPYC).", "Together these used 1.7 vCPU-hours."]}}